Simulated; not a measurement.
{"formula": "Ag6(TeO6)(O2)", "space_group": "R-3", "property": "refractive index and optical absorption", "method": {"name": "r²SCAN by independent particles, moved to HSE06's gap, without excitons, local fields, phonons or spin–orbit coupling", "program": "dft"}, "notes": ["The remaining notes are on the crystal's structure and ground state.", "Where the moments lie on non-metals, the gap in r²SCAN can be far narrower than a hybrid functional's.", "r²SCAN can choose the wrong magnetic order, or give one to a crystal that really has none."], "caution": "Some of these results are doubtful; see the notes after them.", "structure": {"cell": {"a": 8.895, "c": 9.121}, "sites": [["Ag", "18f", 0.0387, 0.2549, 0.6941], ["Te", "3a", 0, 0, 0], ["O", "6c", 0, 0, 0.4272], ["O", "18f", 0.0913, 0.2087, 0.1211]], "relaxed_in": "r²SCAN", "starting_structure": "a calculated one from the Alexandria database"}, "values": {"refractive_index_at_589_nm": null, "onset_of_direct_absorption_at_1_per_μm_eV": null}, "ground_state": {"method": "r²SCAN", "program": "dft", "energy_above_hull_meV_per_atom": 42, "magnetic_order": "antiferromagnetic"}, "notes_on_the_results": {"notes": ["The unshifted direct gap is under 0.15 eV. The dipoles grow as one over that gap, and a shift doesn't shrink them, so the absorption near the edge can be far too high. So none of the figures in these notes is given as a value.", "Optical spectrum by independent particles, in the DFT code with r²SCAN, without excitons, local fields, phonons or spin–orbit coupling. Every transition is moved up by 0.57 eV, which makes the least direct gap 0.71 eV, as in HSE06. The band gap in HSE06 is 0.67 eV, and without phonons nothing is absorbed between the two.", "The transition across r²SCAN's least direct gap is weak: its Kane energy 2|p|²/m is 0.06 eV, as a mean over polarisations (0.09 across c and 0.01 along c). No transition at that point up to 3.0 eV higher has a mean Kane energy of 1 eV.", "Averaged over polarisations, absorption reaches 1 per μm (10⁴ cm⁻¹) at 0.74 eV, which is 0.06 eV above the band gap of 0.67 eV, and 10 per μm at 0.91 eV. At 589 nm (2.10 eV) it is 20 per μm.", "Some polarisation reaches 1 per μm at 0.71 eV, and at 0.83 eV all of them do, a spread of 0.11 eV. By axis, it is first reached at 0.73 eV across c and 0.79 eV along c.", "Up to 8 eV, the mean ε₂ has a peak of 25 at 1.1 eV.", "With the ions held, the mean permittivity is 12.97 in the static limit, for a long-wave index of 3.60 and a birefringence of 0.469. At 589 nm the mean refractive index is 1.19 (1.19 across c and 1.20 along c), with a birefringence of 0.075. That photon's energy lies above the direct gap, so the index there is the real part of a complex one, and can change fast with the wavelength. The mean index rises by 0.4805 from 656 to 486 nm, for an Abbe number of 0.4, which doesn't count, since the crystal absorbs at or near those wavelengths.", "Sunlight (AM1.5G) offers 61.1 mA/cm² above the band gap of 0.67 eV, of which a film 500 nm thick on a mirror, with no reflection at its front, absorbs 58.6. With only the radiative loss of a perfect absorber with that gap, the film's efficiency would be 21.5%.", "The shift exceeds the gap that it corrects, so the strength of the absorption near the edge is uncertain. In a magnet one shift for all transitions is crude, and those within an ion's own shell, which colour many such crystals, are missing. If p, d or f levels of Te form a band edge, spin–orbit coupling mixes them, which can brighten a weak or forbidden transition, though not one that parity forbids, and can shrink the spread between polarisations.", "The order of its spins splits polarisations that the given structure makes alike, so the spread of the onsets is unsure, and the birefringence may owe something to that order.", "The remaining notes are on the crystal's structure and ground state.", "The ground state's band edges weren't searched for again with spin–orbit coupling, so its gap with that may be too wide."], "on_the_method": {"known_error": "Our tests don't cover a spectrum that fails its checks."}}, "run_times": {"this_property": ["HSE06 single point with band energies, 2 runs (30 atoms, 18 k-points, bands at 7 k-points, spin-polarised): 2.0 to 2.5 min each on 16 vCPUs (AMD EPYC).", "PBEsol+U single point (30 atoms, 9 k-points, spin-polarised): 3 s on one H100 GPU.", "HSE06 single point (30 atoms, 18 k-points, spin-polarised): 8.5 min on 16 vCPUs (AMD EPYC).", "r²SCAN single point with independent-particle optics (30 atoms, 400 k-points, 90 empty bands, spin-polarised): 1.8 h on 32 vCPUs (AMD EPYC).", "r²SCAN single point with independent-particle optics (30 atoms, 400 k-points, 1 k-point for the optics, 35 empty bands, spin-polarised): 11 min on 16 vCPUs (AMD EPYC).", "Together these used 65 vCPU-hours and 3 s of an H100."]}}